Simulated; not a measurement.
{"step": "SiF4* → SiF3* + F*", "face": "ZrSi₂(021)", "about": "Part of a network of reactions for the thermal atomic layer deposition of ZrSi2 on itself. The slab was cut from the crystal at rev-vdW-DF2's lattice (a = 3.698, b = 14.789, c = 3.674 Å), and is 8.9 Å thick, with its lowest 56% of atoms held and Si outermost. In rev-vdW-DF2 it had the lowest surface energy, by only 2.8%, of 36 endings of 9 low-index faces that aren't polar, each in its smallest cell, at chemical potentials midway between those of the film's equilibria with its two neighbouring solids. In rev-vdW-DF2's tests of this slab with Cl, CO and an adatom, a finer k-mesh than the energies' moved an energy of adsorption by up to 0.02 eV (1.3%), a wider cell (where the site was the same) by 0.03 eV (2.3%), and more held layers by 0.10 eV (7.1%), where the percentages are of those energies' mean size. By rev-vdW-DF2's static energies this ending would take up more Si even at the film's Si-poor limit, so a lone fragment here binds to a face that would probably be partly covered.", "method": "Plane-wave PAW DFT in our DFT code. rev-vdW-DF2 made the structures and vibrations, from starts that learned potentials proposed, and r²SCAN+rVV10, optB88-vdW and RPBE are single points on those structures. optB88-vdW is close kin to rev-vdW-DF2, so their agreement shows little, and RPBE has no dispersion, so it binds large fragments too weakly. A star marks what is adsorbed. Each fragment is alone in its cell on a clean face, where a film that grows is crowded and rough. Energies are electronic, with no zero-point energy unless they say so. The slab is Zr18Si36, with its lowest 30 atoms held, in a cell of 0.92 nm² by 27.5 Å, with a dipole correction. Its k-mesh is 2×2 shifted for structures and 3×3 for energies, which are extrapolated from a Gaussian smearing of 0.2 eV. Each energy had a search for lower electronic states. rev-vdW-DF2's also tested for a magnet, and the other methods have spin only where it found one. Wavenumbers are with the slab held still, so by the reduced mass the stretch of a bond to one of its atoms is too low, by up to about half where that atom is much the lighter. Reactants and products are each at their lowest found, and apart, from runs that aren't among those timed here. For a metal complex that any cycle doses, a whole silane, H2, O2, O3 and N2O, that is only among the forms in which it lands from the gas. Free molecules and solids were relaxed in rev-vdW-DF2 too, in cells and meshes of their own, and each method has one cutoff for them and the slab. Atoms count as bonded within 1.22 times the sum of their covalent radii plus 0.1 Å, and hollows of different stacking aren't told apart.", "search": "The learned potential PET-MAD began 18 scans and 40 guesses with the bonds half made, and refined the lowest. Another learned potential climbed from 32 copies of the lowest tops. DFT tried 3 of the lowest paths, and a lower one may exist. Moves between sites and conformers are taken to be faster than the step. One calculator jumped between all these structures, which is the likely cause of any warning on its trajectory's energy.", "known_errors": ["Against 15 barriers of small molecules on Ru, Rh, Ir and NiAl, derived from measurements (three are those of functionals that match molecular beams, one of them RPBE), the mean absolute error was 0.41 eV (46% of the mean size) in rev-vdW-DF2, 0.50 (55%) in r²SCAN+rVV10, 0.35 (39%) in optB88-vdW and 0.16 (18%) in RPBE. On average rev-vdW-DF2 put the 7 from the gas 0.56 eV (77%) too low, the 5 splittings on the surface 0.29 eV (31%) too low and the 3 recombinations 0.28 eV (22%) too high. In rev-vdW-DF2, 29 differences between them of over 0.2 eV (0.87 on average) were 58% off, and 86% had the right sign. So rev-vdW-DF2 missed our pass mark (0.2 eV and 25%, with differences under 50% off and 85% right in sign). RPBE met it. Trends between faces are barely tested. No measured case had a halogen, a precursor or a large ligand, or was on Mo or a silicide.", "A random 162 steps were searched again on PET-MAD alone, about three times as hard and from another seed. In rev-vdW-DF2 its top was over 0.1 eV lower (about 14% of a typical barrier) in 24, and that much higher in 11. Only 10 of the lower ones were converged saddles that lead to the products, and those were at most 0.5 eV lower.", "As a test of the program alone, VASP made r²SCAN+rVV10 single points on the same structures for 1099 steps of smaller fragments without spin. Its barriers differed from our DFT code's by a mean 0.004 eV (0.6% of their mean size), and by at most 0.03."], "outcome": "The top is a saddle that was converged on DFT's forces, with a negative curvature along its mode. DFT relaxations from its two sides gave the structures before and after it. Those could stop at 0.05 eV/Å, so either may be a shelf and no true minimum. It's the highest point of a path of several stages, not all of which DFT followed. ", "top_above_the_reactants_eV": {"rev-vdW-DF2": 0.26, "r²SCAN+rVV10": 0.27, "optB88-vdW": 0.26, "RPBE": 0.59, "range": "0.33 eV, 96% of their mean size (0.01 eV without RPBE)"}, "top_above_the_free_molecule_eV": {"rev-vdW-DF2": 0.05, "r²SCAN+rVV10": 0.02, "optB88-vdW": -0.02, "RPBE": 0.67, "range": "0.69 eV, 363% of their mean size (0.07 eV without RPBE)", "signs": "too near zero to tell"}, "reaction_energy_eV": {"rev-vdW-DF2": -0.84, "r²SCAN+rVV10": -0.92, "optB88-vdW": -0.81, "RPBE": -0.43, "range": "0.49 eV, 65% of their mean size (0.11 eV without RPBE)", "signs": "agree"}, "rates": {"about": "By transition-state theory, at kT/h over the highest in free energy of the top and the two sides, with no tunnelling, diffusion or count of equivalent paths. Where two fragments meet, a constant is per site, and is to be multiplied by both coverages. The adsorbate's atoms vibrate harmonically on a rigid slab, with imaginary modes and those under 50 cm⁻¹ raised to that, which understates the entropy of what is loosely bound.", "°C": [200, 300, 400], "forward": {"rev-vdW-DF2_zero_point_change_to_the_top_eV": -0.04, "rev-vdW-DF2_prefactor_over_the_top_at_300_°C_per_s": "2.6e+11", "log10_rate_constant_per_s": {"rev-vdW-DF2": [9.0, 9.5, 9.8], "r²SCAN+rVV10": [8.9, 9.4, 9.7], "optB88-vdW": [9.1, 9.5, 9.8], "RPBE": [5.4, 6.5, 7.2], "range": [3.7, 3.0, 2.6], "range_without_RPBE": [0.2, 0.1, 0.1]}}, "backward": {"rev-vdW-DF2_zero_point_change_to_the_top_eV": 0.0, "rev-vdW-DF2_prefactor_over_the_top_at_300_°C_per_s": "3.1e+12", "log10_rate_constant_per_s": {"rev-vdW-DF2": [0.8, 2.8, 4.3], "r²SCAN+rVV10": [-0.2, 2.0, 3.6], "optB88-vdW": [1.2, 3.1, 4.5], "RPBE": [1.6, 3.5, 4.8], "range": [1.8, 1.5, 1.2], "range_without_RPBE": [1.4, 1.1, 0.9]}}, "from_the_gas": {"about": "Of an ideal gas that is trapped at every collision, and then either leaves or takes this step, on 15 sites a nm².", "collisions_per_site_and_s_at_10_Pa": [7900.0, 7200.0, 6600.0], "log10_chance_per_collision": {"rev-vdW-DF2": [-4.1, -3.8, -3.6], "r²SCAN+rVV10": [-3.8, -3.6, -3.4], "optB88-vdW": [-3.3, -3.2, -3.0], "RPBE": [-10.7, -9.3, -8.3], "range": [7.4, 6.1, 5.3], "range_without_RPBE": [0.8, 0.6, 0.6]}}}, "in_rev-vdW-DF2": {"apart": {"SiF4*": "no bond to the slab", "F*": "F to 1 Si and 1 Zr", "SiF3*": "F to 1 Zr; Si to 1 Si and 1 Zr"}, "along_the_path": {"before": {"eV_against_the_top_on_the_structures_mesh": -0.25, "parting_F1–Si2_Å": 1.58, "bonded": "no bond to the slab"}, "top": {"eV_against_the_top_on_the_structures_mesh": 0.0, "parting_F1–Si2_Å": 1.73, "bonded": "F to 1 Zr; Si to 1 Si"}, "after": {"eV_against_the_top_on_the_structures_mesh": -0.31, "parting_F1–Si2_Å": 2.5, "bonded": "F to 1 Zr; Si to 1 Si"}}, "at_the_top": {"bonds_to_the_slab_Å": {"F1–Zr(s)": [2.3], "Si2–Si(s)": [2.54]}, "own_bonds_Å": {"F1–Si2": 1.73, "Si2–F3": 1.61, "Si2–F4": 1.64, "Si2–F5": 1.6}, "bader_charge_e": -0.45, "bader_charges_e": {"F1": -0.87, "Si2": 2.99, "F3": -0.83, "F4": -0.87, "F5": -0.86}, "work_function_eV": {"clean": 4.95, "with_it": 5.92}, "d_band_centre_of_the_bonded_atoms_when_clean_eV": 1.31, "largest_move_of_a_slab_atom_Å": 0.16, "wavenumbers_cm-1": "54i 34 62 64 115 137 201 239 344 365 433 516 743 824 875", "structure_Å": "F1 0.00 0.00 1.29; Si2 1.24 -1.03 1.93; F3 0.46 -1.04 3.34; F4 1.54 -2.64 1.93; F5 2.53 -0.14 2.29; Zr(s) -0.41 0.29 -0.95; Si(s) 1.92 -1.25 -0.51"}}, "notes": ["SiF4* is taken as it lands from the gas, with no full bond from its Si to the slab. A form with one may be much lower, and may be the one in which it lands on another face."], "run_times": ["a search for a fragment's poses with the learned potential PET-MAD (59 atoms): 253 s on 16 vCPUs (AMD EPYC).", "a search for a step's saddles with the learned potential PET-MAD (59 atoms): 747 s on 16 vCPUs (AMD EPYC).", "rev-vdW-DF2 search for a saddle and its ends in our DFT code, with the learned potential PET-MAD choosing the steps (59 atoms): 1,178 s on 16 vCPUs (Intel Xeon).", "rev-vdW-DF2 relaxation of a slab in our DFT code (54 atoms): 18 s on 16 vCPUs (AMD EPYC).", "rev-vdW-DF2 single point on a slab in our DFT code, with a search for lower electronic states, 3 runs (54 to 59 atoms): 10 to 330 s each on 16 vCPUs (AMD EPYC, Intel Xeon).", "r²SCAN+rVV10 single point on a slab in our DFT code, with a search for lower electronic states, 2 runs (54 to 59 atoms): 68 to 227 s each on 16 vCPUs (AMD EPYC, Intel Xeon).", "optB88-vdW single point on a slab in our DFT code, with a search for lower electronic states, 2 runs (54 to 59 atoms): 64 to 75 s each on 16 vCPUs (Intel Xeon).", "RPBE single point on a slab in our DFT code, with a search for lower electronic states, 2 runs (54 to 59 atoms): 28 to 42 s each on 16 vCPUs (Intel Xeon).", "searches for saddles and their ends with a learned potential, and not DFT (59 atoms): 25 s on one shared H100.", "rev-vdW-DF2 force constants of an adsorbate by finite differences in our DFT code (59 atoms): 482 s on 16 vCPUs (Intel Xeon)."]}